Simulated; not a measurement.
{"formula": "Ti2NiPd", "space_group": "Pmm2", "property": "relaxed structure and formation energy", "method": {"name": "r²SCAN", "program": "dft", "known_error": "On magnetic metals in our tests, it missed measured formation enthalpies by 0.08 eV per atom and volumes by 2% on average. Its competing phases and elements may have used any of our builds. Put on one zero, their energies agreed within 0.13 meV per atom in nine of ten, but about one magnetic run in fifty ended in another state."}, "notes": ["A learned potential took the relaxation's first steps, and DFT finished it. No distortion of lower symmetry was looked for, except any that an order of spins or orbitals brings, so the crystal may be unstable against one.", "The hull is built from a list of measured and predicted phases of these elements, in the same method. Most of those were relaxed by a learned potential and then loosely by DFT, which in a few left the potential's cell as it was.", "In our tests the cohesive energies of 22 transition metals missed by 0.4 eV per atom on average, and a compound carries its elements' errors in proportion.", "The states at the Fermi level are averaged over about 0.1 eV.", "A label such as Ti1 counts that element's sites, in the structure's order.", "The formation energy is relative to ω-Ti (lower in r²SCAN than its usual form), ferromagnetic fcc Ni and fcc Pd (ferromagnetic in r²SCAN, unlike the real metal; the moments lower that metal by about 10 meV per Pd atom).", "Our list of phases has no other structure of this formula, so none was compared.", "The relaxed crystal is itself among the listed phases, one from the Materials Project."], "caution": "Some of these results are doubtful; see the notes after them.", "values": {"formation_energy_eV_per_atom": -0.412, "energy_above_hull_meV_per_atom": 69, "cohesive_energy_eV_per_atom": 4.94, "band_gap_eV": 0.0, "states_at_fermi_level_per_eV_per_atom": 0.93, "unenhanced_sommerfeld_coefficient_mJ_per_K2_per_mol_of_atoms": 2.2, "density_g_per_cm3": 7.49, "volume_Å3_per_atom": 14.46, "magnetic_order": "antiferromagnetic", "kind_of_order_is_decided_in_this_method": false, "net_moment_μB_per_formula_unit": 0.0, "dimensions_of_bonding": 3, "is_polar": true, "nearest_neighbours_Å": {"Ti–Pd": 2.63, "Ti–Ni": 2.65}, "neighbours": {"Ti1": "4 Pd at 2.65 Å, 4 Ni (2 at 2.66 and 2 at 2.85 Å) and 4 Ti (2 at 2.76 and 2 at 2.97 Å) [anticuboctahedron]", "Ti2": "4 Pd (2 at 2.63 and 2 at 2.87 Å), 4 Ni at 2.65 Å and 4 Ti (2 at 2.76 and 2 at 2.97 Å) [anticuboctahedron]", "Ni": "8 Ti (4 at 2.65, 2 at 2.66 and 2 at 2.85 Å), 2 Ni at 2.76 Å and 2 Pd at 2.81 Å [anticuboctahedron]", "Pd": "8 Ti (2 at 2.63, 4 at 2.65 and 2 at 2.87 Å), 2 Pd at 2.76 Å and 2 Ni at 2.81 Å [anticuboctahedron]"}, "lowest_mixture_of_other_formulas": [{"formula": "Ti2Ni2Pd", "space_group": "P4/mbm", "share_of_atoms": 0.625, "formation_energy_eV_per_atom": -0.498, "structure_is_from": "Alexandria"}, {"formula": "Ti2Pd", "space_group": "I4/mmm", "share_of_atoms": 0.375, "formation_energy_eV_per_atom": -0.453, "structure_is_from": "the Materials Project"}], "energy_above_that_mixture_meV_per_atom": 69}, "structure": {"cell": {"a": 2.756, "b": 4.409, "c": 4.761}, "sites": [["Ti", "1a", 0, 0, 0], ["Ti", "1b", 0, 0.5, 0.4181], ["Ni", "1c", 0.5, 0, 0.5233], ["Pd", "1d", 0.5, 0.5, 0.8897]], "relaxed_in": "r²SCAN", "before_relaxation": {"source": "a calculated one from the Materials Project", "space_group": "Pmm2", "cell": {"a": 2.774, "b": 4.454, "c": 4.775}, "sites": [["Ti", "1a", 0, 0, 0], ["Ti", "1b", 0, 0.5, 0.4174], ["Ni", "1c", 0.5, 0, 0.5161], ["Pd", "1d", 0.5, 0.5, 0.8932]]}}, "notes_on_the_results": {"notes": ["The magnetic order is undecided, since the lowest states are too close to rank with confidence. DFT often gives a metal weak moments that the real one lacks, so this one's may not be real."]}, "run_times": {"relaxation_and_ground_state": ["The learned potential PET-OMat, first guess at the structure, which DFT may not use (4 atoms): 8 s on 4 vCPUs (AMD EPYC).", "r²SCAN single point, 17 runs: from 8 s (4 atoms, 540 k-points, light settings) to 67 s (8 atoms, 256 k-points, spin-polarised, light settings) on 4 vCPUs (AMD EPYC), summing to 8.6 min.", "r²SCAN single point, 3 runs (spin-polarised): from 31 s (8 atoms, 1,872 k-points) to 90 s (16 atoms, 936 k-points) on 16 vCPUs (AMD EPYC), summing to 2.7 min.", "r²SCAN relaxation, 7 runs (spin-polarised): from 23 s (4 atoms, 648 k-points, 6 steps) to 53 s (16 atoms, 168 k-points, 6 steps) on 16 vCPUs (AMD EPYC), summing to 5.2 min.", "r²SCAN single point with band energies (8 atoms, 1,872 k-points, bands at 327 k-points, spin-polarised): 43 s on 16 vCPUs (AMD EPYC).", "Together these used 2.9 vCPU-hours."]}}